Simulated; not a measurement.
{"formula": "MgNiRh4In2", "space_group": "P4/mmm", "property": "band gap", "method": {"name": "HSE06, without phonons or spin–orbit coupling", "program": "dft", "known_error": "In our tests HSE06 closed several narrow gaps, of up to 0.3 eV, and an optical one of 0.75 eV. A zero can also be false where the real crystal has a lower symmetry."}, "notes": ["The remaining notes are on the crystal's structure and ground state.", "r²SCAN can give a metal moments that are too large, or that the real one lacks, and can choose the wrong order."], "values": {"band_gap_eV": 0.0}, "structure": {"cell": {"a": 4.398, "c": 6.224}, "sites": [["Mg", "1a", 0, 0, 0], ["Ni", "1d", 0.5, 0.5, 0.5], ["Rh", "4i", 0, 0.5, 0.2589], ["In", "1b", 0, 0, 0.5], ["In", "1c", 0.5, 0.5, 0]], "relaxed_in": "r²SCAN", "starting_structure": "a calculated one from the Open Quantum Materials Database"}, "ground_state": {"method": "r²SCAN", "program": "dft", "energy_above_hull_meV_per_atom": 52, "band_gap_eV": 0.0, "magnetic_order": "ferromagnetic"}, "notes_on_the_results": {"notes": ["Neither spin has a gap at the Fermi level in HSE06."]}, "run_times": {"this_property": ["HSE06 single point with band energies (8 atoms, 108 k-points, bands at 9 k-points, spin-polarised): 5.5 min on 16 vCPUs (AMD EPYC).", "HSE06 single point (8 atoms, 108 k-points, spin-polarised): 68 s on 16 vCPUs (AMD EPYC).", "Together these used 1.8 vCPU-hours."]}}